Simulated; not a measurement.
{"formula": "FeCoPd4", "space_group": "C2/m", "property": "relaxed structure and formation energy", "method": {"name": "r²SCAN", "program": "dft", "known_error": "On magnetic metals in our tests, it missed measured formation enthalpies by 0.08 eV per atom and volumes by 2% on average. Its competing phases and elements may have used any of our builds. Put on one zero, their energies agreed within 0.13 meV per atom in nine of ten, but about one magnetic run in fifty ended in another state."}, "notes": ["A learned potential took the relaxation's first steps, and DFT finished it. No distortion of lower symmetry was looked for, except any that an order of spins or orbitals brings, so the crystal may be unstable against one.", "The hull is built from a list of measured and predicted phases of these elements, in the same method. Most of those were relaxed by a learned potential and then loosely by DFT, which in a few left the potential's cell as it was.", "In our tests the cohesive energies of 22 transition metals missed by 0.4 eV per atom on average, and a compound carries its elements' errors in proportion.", "The states at the Fermi level are averaged over about 0.1 eV.", "A label such as Pd1 counts that element's sites, in the structure's order.", "Our list of phases has no other structure of this formula, so none was compared.", "r²SCAN puts the magnetic metals Cr, Fe and Co too low in energy beside many of their compounds, so one that has been made can seem unstable, most of all where that element is among its competing phases. In our tests, the formation energies of CoSb, Co₂P, Zr₂Co, HfCo₂, FeGe, FeSi and Cr₃Si lay about 0.1 to 0.2 eV per atom above measured ones, but those of Pt's alloys with Cr or Fe (CrPt₃, FePt, FePt₃ and Fe₃Pt) lay about as far below.", "r²SCAN can give a metal moments that are too large, or that the real one lacks, and can choose the wrong order."], "values": {"formation_energy_eV_per_atom": -0.092, "energy_above_hull_meV_per_atom": 32, "cohesive_energy_eV_per_atom": 4.39, "band_gap_eV": 0.0, "states_at_fermi_level_per_eV_per_atom": 0.49, "unenhanced_sommerfeld_coefficient_mJ_per_K2_per_mol_of_atoms": 1.14, "density_g_per_cm3": 10.69, "volume_Å3_per_atom": 13.99, "magnetic_order": "ferromagnetic", "kind_of_order_is_decided_in_this_method": true, "net_moment_μB_per_formula_unit": 6.54, "dimensions_of_bonding": 3, "is_polar": false, "nearest_neighbours_Å": {"Co–Pd": 2.66, "Fe–Pd": 2.66}, "neighbours": {"Fe": "10 Pd (8 at 2.66 and 2 at 2.82 Å) and 2 Co at 2.73 Å [cuboctahedron]", "Co": "10 Pd (8 at 2.66 and 2 at 2.82 Å) and 2 Fe at 2.73 Å [cuboctahedron]", "Pd1": "2 Co at 2.66 Å, 3 Fe (2 at 2.66 and 1 at 2.82 Å) and 7 Pd (1 at 2.68, 4 at 2.73 and 2 at 2.74 Å) [cuboctahedron]", "Pd2": "2 Fe at 2.66 Å, 3 Co (2 at 2.66 and 1 at 2.82 Å) and 7 Pd (1 at 2.67, 4 at 2.73 and 2 at 2.74 Å) [cuboctahedron]"}, "lowest_mixture_of_other_formulas": [{"formula": "Fe2Pd7", "space_group": "Fmmm", "share_of_atoms": 0.5, "formation_energy_eV_per_atom": -0.157, "structure_is_by_analogy": true}, {"formula": "FePd5", "space_group": "Cmmm", "share_of_atoms": 0.333, "formation_energy_eV_per_atom": -0.135, "structure_is_from": "Alexandria"}, {"formula": "Co", "share_of_atoms": 0.167}], "energy_above_that_mixture_meV_per_atom": 32}, "structure": {"cell": {"a": 4.6, "b": 8.316, "c": 4.592, "beta": 107.07}, "sites": [["Fe", "2a", 0, 0, 0], ["Co", "2d", 0, 0.5, 0.5], ["Pd", "4g", 0, 0.339, 0], ["Pd", "4h", 0, 0.1608, 0.5]], "relaxed_in": "r²SCAN", "before_relaxation": {"source": "a calculated one from the Alexandria database", "space_group": "C2/m", "cell": {"a": 4.65, "b": 8.307, "c": 4.646, "beta": 107.44}, "sites": [["Fe", "2a", 0, 0, 0], ["Co", "2d", 0, 0.5, 0.5], ["Pd", "4g", 0, 0.3388, 0], ["Pd", "4h", 0, 0.1617, 0.5]]}}, "notes_on_the_results": {"notes": ["The formation energy is relative to ferromagnetic bcc Fe, ferromagnetic fcc Co (lower in r²SCAN than its usual form) and fcc Pd (ferromagnetic in r²SCAN, unlike the real metal; the moments lower that metal by about 10 meV per Pd atom)."]}, "run_times": {"relaxation_and_ground_state": ["The learned potential PET-OMat, first guess at the structure, which DFT may not use (6 atoms): 9 s on 4 vCPUs (AMD EPYC).", "r²SCAN single point, 6 runs (6 atoms): from 14 s (5×5×5 k-mesh, spin-polarised) to 37 s (432 k-points, spin-polarised, light settings) on 4 vCPUs (Intel Xeon), summing to 2.5 min.", "r²SCAN single point, 10 runs (spin-polarised): from 11 s (12 atoms, 216 k-points, light settings) to 40 s (24 atoms, 128 k-points, light settings) on 16 vCPUs, summing to 3.6 min.", "r²SCAN relaxation, 5 runs (spin-polarised): from 18 s (6 atoms, 8×8×8 k-mesh, 5 steps) to 49 s (6 atoms, 972 k-points, 4 steps) on 16 vCPUs, summing to 2.7 min.", "r²SCAN single point with band energies, 2 runs (6 atoms, 972 k-points, bands at 327 k-points, spin-polarised): 24 to 26 s each on 16 vCPUs (AMD EPYC).", "Together these used 2.1 vCPU-hours."]}}